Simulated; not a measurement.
{"material": "amorphous SiO₂/largely crystalline HfO₂ with an oxide layer of 75% La and 25% Sn", "family": "dipole layers between amorphous silica and largely crystalline hafnia", "design": {"dopant": "Sn", "codopant": "La", "share": 75}, "added_cations_1e14_per_cm2": {"La": 5.44, "Sn": 1.81}, "method": "Learned potentials made this structure. NEP89 quenched the two films, and PET-MAD relaxed them, and then, with every mass set to 25 u, melted the middle of the stack at 5000 K, held it at 3200 K for 4.5 ps, cooled it to 1400 K in 9 ps and then to 100 K, and relaxed it. r²SCAN at 500 eV (PAW, Γ point, dipole correction) then relaxed it for up to 12 steps, towards 0.12 eV/Å. Atoms tagged 0 stayed where the potentials put them, and those tagged 2 moved as one body. The undoped stacks' and crystalline oxides' values were calculated beforehand in the DFT code, with the same PAW files. A threshold shift is the vacuum step of a blank, which is the same stack with a layer of HfO₂, less this stack's.", "check_against_measurements": "This method missed its check: for six elements, differences between mean shifts were 0.32 V off, where 0.25 was allowed and predicting no change gives 0.44. That supports a large change's direction, and not its size. The other quantities are unchecked. No measured shift was compared for Sn.", "limits": "There is no silicon channel, gate metal or fixed charge, and the layer was put at the interface by hand. The potentials have no explicit long-range electrostatics. PET-MAD's energies favour large dipoles more than r²SCAN's do, so it probably exaggerates differences between layers. The slab's free faces can set its gap. The melt's height is fixed by an assumed volume for each oxide, which the added thickness mostly repeats.", "note": "This is one small glass. Its step scatters from glass to glass by 0.6 to 1.2 V, depending on the layer, so only the mean of many is a prediction. A state's shares are as the DFT code divides it among the atoms, and another division would give other shares.", "zero_of_the_shifts": "The blank only adds HfO₂ to HfO₂, which should shift nothing, yet its vacuum step lies 0.26 ± 0.05 V from that of the stack with no layer, for an unknown cause. So the zero of these shifts is unsure by about that much, and those from the blank were mostly more negative than the measured ones.", "threshold_shift_of_all_cells_V": {"mean": -0.511, "standard_error": 0.065, "cells": 123, "mean_from_the_stack_with_no_layer": -0.237}, "r2SCAN": {"vacuum_step_hafnia_less_silica_eV": -1.401, "slab_gap_eV": 3.678, "highest_filled_state_shares": {"Si": 0.04, "O": 0.95, "Hf": 0.0, "La": 0.01, "Sn": 0.0}, "lowest_empty_state_shares": {"Si": 0.0, "O": 0.52, "Hf": 0.19, "La": 0.12, "Sn": 0.17}, "threshold_shift_V": -0.452, "largest_force_left_eV_per_angstrom": 2.416, "dopants": {"La": {"effective_coordination_number": 5.4, "oxygen_bond_angstrom": 2.448, "share_of_its_oxygens_on_Si": 0.59, "share_of_its_oxygens_on_Hf": 0.44}, "Sn": {"effective_coordination_number": 4.71, "oxygen_bond_angstrom": 2.014, "share_of_its_oxygens_on_Si": 0.1, "share_of_its_oxygens_on_Hf": 0.6}}, "Si_O_Si_bridges": 40, "oxygens_on_one_Si": 16, "O_O_bonds": 0}, "structure_from_the_learned_potentials": {"cell_angstrom": [10.5, 10.5, 29.0], "elements": "Si Si Si O O O O O Si O O O O O O O O O Si O Si O O O Si O O O O O Si O Si O O Si Si O Si Si Si O O O Si O O O Si O O Si O Si Si O O O O O O O O Si O O O Si Si O Si Si Hf O O Hf Hf O Hf O O O O O O Hf O Hf O Hf Hf O O Hf Hf O O O O Hf O O Hf O O O O Hf Hf Hf O Hf O O O O O Hf O O O O O Hf O Hf Hf O Hf O O O Hf O Hf O O O O O Hf O O O O O O O O La O O La La La O La O O La O O Sn Sn O", "tags": "101000110010010110110100101010110101100011110110011011010001100101011000122122212221121222221212122211121121112211112121112121221111222221211121111111111111111111111", "positions_angstrom": [[6.189, 7.725, 10.987], [5.356, 6.507, 5.634], [7.42, 1.882, 9.739], [4.18, 5.397, 5.474], [1.628, 4.806, 5.402], [1.114, 8.47, 7.568], [7.784, 0.364, 9.99], [6.317, 9.085, 11.875], [8.049, 5.33, 5.846], [6.78, 2.412, 8.299], [1.438, 3.154, 13.91], [6.089, 2.103, 5.782], [2.906, 4.525, 7.698], [4.305, 0.937, 17.956], [0.042, 10.028, 5.77], [6.768, 2.372, 11.179], [4.984, 6.83, 11.704], [6.75, 5.894, 5.041], [2.628, 5.669, 8.927], [7.491, 6.821, 11.272], [1.043, 8.726, 5.976], [5.628, 8.03, 9.492], [2.514, 9.02, 5.417], [9.442, 9.755, 8.102], [0.964, 2.119, 8.959], [4.476, 9.098, 7.321], [3.057, 10.474, 9.762], [7.927, 3.803, 6.355], [4.48, 2.085, 10.327], [8.487, 1.21, 6.552], [9.768, 3.929, 10.169], [0.737, 1.171, 10.291], [0.017, 8.71, 8.726], [10.27, 4.272, 11.628], [3.513, 2.834, 5.761], [4.608, 0.68, 16.364], [2.627, 6.597, 13.817], [0.571, 7.324, 5.316], [4.574, 1.642, 6.134], [4.758, 7.742, 8.155], [3.718, 1.356, 9.132], [0.458, 3.602, 9.152], [7.42, 0.153, 13.717], [8.873, 8.901, 12.579], [0.358, 5.767, 5.755], [2.504, 2.294, 8.756], [0.71, 9.125, 10.139], [5.62, 6.753, 7.217], [9.351, 6.058, 8.281], [1.321, 6.078, 9.754], [8.896, 5.1, 9.482], [4.083, 9.208, 5.74], [3.696, 5.093, 10.052], [4.192, 5.441, 11.508], [9.804, 0.37, 6.974], [9.578, 7.454, 9.095], [4.896, 7.964, 5.015], [0.142, 5.61, 7.376], [4.504, 1.344, 7.738], [3.289, 1.139, 15.519], [5.27, 4.261, 11.873], [0.369, 1.413, 7.678], [4.37, 0.25, 5.316], [5.237, 2.595, 11.653], [9.456, 5.36, 5.02], [3.156, 5.43, 12.76], [3.315, 7.041, 8.321], [1.701, 10.361, 10.667], [7.346, 9.106, 13.179], [8.207, 6.273, 7.167], [3.06, 4.377, 6.074], [7.349, 2.369, 6.763], [6.716, 4.992, 16.778], [9.891, 5.156, 23.928], [6.394, 7.963, 23.984], [1.122, 4.972, 16.513], [1.145, 9.114, 23.553], [9.893, 10.406, 23.93], [8.142, 3.863, 23.558], [5.268, 4.401, 17.92], [1.143, 7.644, 22.162], [1.141, 5.12, 21.97], [2.892, 5.156, 23.924], [4.787, 9.62, 15.969], [8.123, 5.242, 18.33], [2.893, 1.28, 22.454], [6.629, 3.771, 20.362], [8.145, 9.113, 23.557], [6.39, 2.713, 23.985], [6.392, 1.277, 22.459], [1.142, 3.864, 23.552], [8.14, 2.392, 22.171], [2.157, 3.387, 17.061], [2.894, 6.53, 22.454], [7.689, 1.757, 15.047], [4.651, 10.369, 21.972], [0.647, 9.377, 15.778], [2.894, 7.966, 23.98], [4.648, 5.12, 21.972], [4.643, 3.864, 23.555], [10.022, 0.849, 20.414], [5.732, 9.077, 19.34], [4.594, 0.178, 19.752], [8.143, 7.643, 22.168], [1.007, 6.165, 18.034], [6.926, 7.074, 16.954], [8.142, 5.117, 21.974], [4.315, 7.646, 19.267], [5.29, 7.671, 15.774], [1.866, 2.554, 18.834], [4.645, 7.644, 22.166], [9.891, 1.278, 22.457], [10.495, 8.875, 18.856], [1.04, 0.754, 18.205], [5.492, 5.676, 15.224], [3.052, 9.201, 19.696], [8.142, 10.368, 21.975], [8.532, 4.166, 19.882], [6.392, 5.154, 23.931], [9.819, 6.123, 20.336], [2.961, 6.487, 20.325], [2.286, 5.655, 15.099], [1.141, 10.369, 21.97], [1.179, 10.058, 19.875], [9.896, 7.965, 23.98], [8.158, 0.75, 19.681], [4.646, 9.114, 23.555], [1.141, 2.393, 22.163], [1.221, 5.465, 19.838], [5.882, 6.445, 20.04], [6.294, 1.099, 20.355], [0.301, 3.679, 19.41], [6.394, 6.527, 22.458], [4.643, 2.394, 22.165], [9.892, 6.529, 22.456], [6.393, 10.404, 23.933], [2.894, 10.406, 23.923], [8.884, 2.418, 13.438], [2.891, 2.716, 23.978], [7.339, 3.776, 15.303], [4.973, 4.571, 19.876], [5.886, 1.55, 15.93], [9.893, 2.715, 23.982], [9.118, 1.092, 16.136], [3.718, 7.683, 14.339], [4.682, 2.046, 13.018], [8.289, 9.955, 18.192], [9.224, 5.702, 13.436], [10.001, 4.394, 15.707], [8.051, 7.593, 18.907], [6.804, 7.974, 14.213], [4.164, 7.262, 17.409], [3.492, 3.278, 14.629], [2.329, 9.728, 14.425], [9.144, 0.651, 11.853], [8.882, 2.585, 10.049], [10.176, 6.936, 11.644], [2.747, 1.2, 20.268], [1.41, 7.415, 13.19], [6.992, 5.598, 13.351], [8.423, 2.457, 18.895], [1.712, 10.293, 12.238], [10.148, 3.934, 13.734], [10.093, 10.204, 17.169], [2.956, 3.964, 19.754]]}, "structure_after_r2SCAN": {"cell_angstrom": [10.5, 10.5, 29.0], "elements": "Si Si Si O O O O O Si O O O O O O O O O Si O Si O O O Si O O O O O Si O Si O O Si Si O Si Si Si O O O Si O O O Si O O Si O Si Si O O O O O O O O Si O O O Si Si O Si Si Hf O O Hf Hf O Hf O O O O O O Hf O Hf O Hf Hf O O Hf Hf O O O O Hf O O Hf O O O O Hf Hf Hf O Hf O O O O O Hf O O O O O Hf O Hf Hf O Hf O O O Hf O Hf O O O O O Hf O O O O O O O O La O O La La La O La O O La O O Sn Sn O", "tags": "101000110010010110110100101010110101100011110110011011010001100101011000122122212221121222221212122211121121112211112121112121221111222221211121111111111111111111111", "positions_angstrom": [[6.091, 7.489, 10.991], [5.356, 6.507, 5.634], [7.399, 2.041, 9.757], [4.18, 5.397, 5.474], [1.628, 4.806, 5.402], [1.114, 8.47, 7.568], [7.395, 0.528, 10.277], [6.221, 8.836, 11.882], [8.049, 5.33, 5.846], [6.78, 2.412, 8.299], [1.391, 2.825, 13.67], [6.089, 2.103, 5.782], [2.906, 4.525, 7.698], [3.917, 0.674, 17.834], [0.042, 10.028, 5.77], [6.814, 3.113, 10.928], [4.895, 6.584, 11.715], [6.75, 5.894, 5.041], [2.618, 5.662, 8.906], [7.387, 6.567, 11.222], [1.043, 8.726, 5.976], [5.578, 7.938, 9.523], [2.514, 9.02, 5.417], [9.442, 9.755, 8.102], [1.044, 2.069, 8.965], [4.476, 9.098, 7.321], [3.054, 10.328, 9.67], [7.927, 3.803, 6.355], [4.66, 1.672, 10.496], [8.487, 1.21, 6.552], [9.832, 3.815, 10.075], [0.762, 1.097, 10.277], [0.017, 8.71, 8.726], [10.277, 4.092, 11.562], [3.513, 2.834, 5.761], [4.531, 0.37, 16.27], [2.324, 6.38, 13.807], [0.571, 7.324, 5.316], [4.574, 1.642, 6.134], [4.758, 7.742, 8.155], [3.808, 1.234, 9.186], [0.557, 3.569, 9.091], [7.382, -0.181, 13.712], [8.793, 8.641, 12.476], [0.358, 5.767, 5.755], [2.612, 2.254, 8.962], [0.675, 9.09, 10.154], [5.62, 6.753, 7.217], [9.351, 6.058, 8.281], [1.318, 6.08, 9.741], [8.968, 5.042, 9.464], [4.083, 9.208, 5.74], [3.667, 4.996, 9.989], [3.944, 5.303, 11.504], [9.804, 0.37, 6.974], [9.56, 7.455, 9.085], [4.896, 7.964, 5.015], [0.142, 5.61, 7.376], [4.504, 1.344, 7.738], [3.352, 0.849, 15.256], [4.727, 3.992, 12.082], [0.369, 1.413, 7.678], [4.37, 0.25, 5.316], [5.398, 2.482, 11.707], [9.456, 5.36, 5.02], [2.752, 5.388, 12.572], [3.315, 7.041, 8.321], [1.728, 10.29, 10.625], [7.287, 8.806, 13.134], [8.207, 6.273, 7.167], [3.06, 4.377, 6.074], [7.349, 2.369, 6.763], [6.462, 4.651, 16.594], [9.684, 4.522, 23.725], [6.187, 7.329, 23.78], [1.005, 4.436, 16.48], [0.937, 8.48, 23.349], [9.686, 9.772, 23.726], [7.934, 3.23, 23.354], [5.036, 3.964, 17.713], [0.936, 7.01, 21.959], [0.934, 4.486, 21.767], [2.684, 4.522, 23.72], [4.694, 9.282, 16.017], [7.833, 4.84, 18.142], [2.686, 0.646, 22.25], [6.359, 3.205, 20.168], [7.938, 8.479, 23.354], [6.182, 2.08, 23.781], [6.185, 0.643, 22.256], [0.935, 3.23, 23.349], [7.933, 1.759, 21.967], [2.403, 3.01, 16.589], [2.686, 5.896, 22.251], [7.507, 1.48, 14.899], [4.444, 9.736, 21.768], [0.345, 9.156, 15.519], [2.686, 7.332, 23.776], [4.441, 4.486, 21.769], [4.436, 3.23, 23.351], [9.798, 0.238, 20.221], [5.511, 8.557, 19.088], [4.379, -0.389, 19.584], [7.936, 7.009, 21.965], [0.999, 5.716, 17.953], [6.76, 6.714, 16.762], [7.935, 4.483, 21.77], [4.104, 7.096, 19.073], [5.133, 7.338, 15.589], [2.202, 1.907, 18.248], [4.438, 7.01, 21.962], [9.683, 0.644, 22.253], [10.243, 8.455, 18.568], [0.908, 0.297, 17.979], [5.29, 5.33, 15.006], [2.833, 8.625, 19.47], [7.935, 9.734, 21.771], [8.185, 3.767, 19.698], [6.185, 4.52, 23.728], [9.665, 5.334, 20.13], [2.861, 5.782, 20.113], [1.991, 5.324, 14.979], [0.934, 9.735, 21.767], [0.966, 9.565, 19.632], [9.689, 7.332, 23.777], [7.955, 0.36, 19.466], [4.439, 8.48, 23.351], [0.933, 1.759, 21.96], [1.118, 4.708, 19.587], [5.733, 5.941, 19.91], [6.081, 0.536, 20.153], [0.594, 3.127, 18.533], [6.187, 5.894, 22.254], [4.436, 1.761, 21.961], [9.685, 5.895, 22.252], [6.186, 9.77, 23.73], [2.687, 9.773, 23.719], [8.774, 2.145, 13.3], [2.684, 2.082, 23.775], [7.179, 3.499, 15.16], [4.743, 4.085, 19.669], [5.895, 1.173, 16.084], [9.686, 2.082, 23.778], [8.963, 0.912, 16.013], [3.492, 7.402, 14.306], [5.423, 1.845, 13.161], [8.042, 9.613, 17.963], [9.129, 5.378, 13.388], [9.924, 3.885, 15.591], [7.865, 7.2, 18.664], [6.722, 7.642, 14.126], [4.068, 6.771, 17.217], [3.463, 3.057, 14.366], [2.188, 9.47, 14.346], [9.081, 0.414, 11.788], [8.996, 2.446, 9.852], [10.094, 6.698, 11.62], [2.559, 0.591, 20.085], [1.157, 7.321, 13.258], [6.914, 5.186, 13.192], [8.419, 2.067, 18.782], [1.856, 10.198, 12.187], [10.103, 3.617, 13.62], [9.833, 9.91, 16.944], [2.878, 3.27, 19.576]]}, "run_times": ["melt and quench of 2 cells with the learned potential PET-MAD, 64 runs (165 atoms): 2,073 to 5,273 s each on 4 vCPUs (AMD EPYC, Intel Xeon).", "r²SCAN relaxation, 128 runs (165 atoms): 131 to 2,076 s each on 16 vCPUs (AMD EPYC, Intel Xeon).", "HSE06 single point, 4 runs (165 atoms): 405 to 463 s each on 16 vCPUs (AMD EPYC)."]}